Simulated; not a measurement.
{"formula": "TiPdAu2", "space_group": "Pmmn", "property": "relaxed structure and formation energy", "method": {"name": "r²SCAN", "program": "our DFT code", "known_error": "On alloys and other crystals with few anions or none in our tests, it missed measured formation enthalpies by 0.05 eV per atom and volumes by 1.5% on average. Its competing phases and elements may have used any of our builds. Put on one zero, their energies agreed within 0.13 meV per atom in nine of ten, but about one magnetic run in fifty ended in another state."}, "notes": ["A learned potential took the relaxation's first steps, and DFT finished it. No distortion of lower symmetry was looked for, except any that an order of spins or orbitals brings, so the crystal may be unstable against one.", "The values with spin–orbit coupling rest on a further run, with no atom moved and the spins started along c. All the others leave it out. In our tests on six compounds, our DFT code and VASP differed by 0.01 eV per atom on average in the coupling's effect on the formation energy.", "The hull is built from a list of measured and predicted phases of these elements, in the same method. Most of those were relaxed by a learned potential and then loosely by DFT, which in a few left the potential's cell as it was.", "In our tests the cohesive energies of 22 transition metals missed by 0.4 eV per atom on average, and a compound carries its elements' errors in proportion.", "The states at the Fermi level are averaged over about 0.1 eV.", "The formation energy is relative to ω-Ti (lower in r²SCAN than its usual form), fcc Pd (ferromagnetic in r²SCAN, unlike the real metal; the moments lower that metal by about 10 meV per Pd atom) and fcc Au.", "Our list of phases has no other structure of this formula, so none was compared."], "caution": "Some of these results are doubtful; see the notes after them.", "structure": {"origin_choice": 2, "cell": {"a": 4.73, "b": 5.477, "c": 4.983}, "sites": [["Ti", "2a", 0.25, 0.25, 0.1469], ["Pd", "2b", 0.25, 0.75, 0.1461], ["Au", "4e", 0.25, 0.5008, 0.66]], "relaxed_in": "r²SCAN", "before_relaxation": {"source": "a calculated one from the Alexandria database", "space_group": "Pmmn", "origin_choice": 2, "cell": {"a": 4.764, "b": 5.536, "c": 5.016}, "sites": [["Ti", "2a", 0.25, 0.25, 0.1462], ["Pd", "2b", 0.25, 0.75, 0.1456], ["Au", "4e", 0.25, 0.5009, 0.6603]]}}, "values": {"formation_energy_eV_per_atom": -0.484, "energy_above_hull_meV_per_atom": 0, "cohesive_energy_eV_per_atom": 4.39, "band_gap_eV": 0.0, "states_at_fermi_level_per_eV_per_atom": 0.37, "unenhanced_sommerfeld_coefficient_mJ_per_K2_per_mol_of_atoms": 0.86, "density_g_per_cm3": 14.1, "volume_Å3_per_atom": 16.14, "magnetic_order": "antiferromagnetic", "kind_of_order_is_decided_in_this_method": true, "net_moment_μB_per_formula_unit": 0.0, "formation_energy_with_spin_orbit_eV_per_atom": -0.509, "band_gap_with_spin_orbit_eV": 0.0, "states_at_fermi_level_with_spin_orbit_per_eV_per_atom": 0.37, "dimensions_of_bonding": 3, "is_polar": false, "nearest_neighbours_Å": {"Au–Au": 2.73, "Ti–Pd": 2.74}, "neighbours": {"Ti": "4 Pd (2 at 2.74 and 2 at 2.78 Å) and 8 Au (2 at 2.79 and 6 at 2.90 Å) [anticuboctahedron]", "Pd": "4 Ti (2 at 2.74 and 2 at 2.78 Å) and 8 Au (2 at 2.78 and 6 at 2.90 Å) [anticuboctahedron]", "Au": "4 Au (1 at 2.73, 1 at 2.75 and 2 at 2.85 Å), 4 Pd (1 at 2.78 and 3 at 2.90 Å) and 4 Ti (1 at 2.79 and 3 at 2.90 Å) [anticuboctahedron]"}, "shortest_distances_of_other_pairs_Å": {"Pd–Pd": 3.9, "Ti–Ti": 3.9}, "lowest_mixture_of_other_formulas": [{"formula": "TiPdAu", "space_group": "I4mm", "share_of_atoms": 0.429, "formation_energy_eV_per_atom": -0.63, "structure_is_from": "Alexandria"}, {"formula": "Ti2Pd3Au6", "space_group": "C2/m", "share_of_atoms": 0.393, "formation_energy_eV_per_atom": -0.395, "structure_is_by_analogy": true}, {"formula": "TiAu4", "space_group": "I4/m", "share_of_atoms": 0.179, "formation_energy_eV_per_atom": -0.305, "structure_is_from": "the Materials Project"}], "energy_above_that_mixture_meV_per_atom": -4}, "notes_on_the_results": {"notes": ["The relaxed crystal is itself among the listed phases, one from Alexandria.", "DFT often gives a metal weak moments that the real one lacks, so this one's may not be real."]}, "run_times": {"relaxation_and_ground_state": ["The learned potential PET-MAD, first guess at the structure, which DFT may not use (8 atoms): 15 s on 4 vCPUs (Intel Xeon).", "Our DFT code, r²SCAN single point, 5 runs (8 atoms): from 11 s (72 k-points, spin-polarised) to 29 s (250 k-points, spin-polarised, light settings) on 4 vCPUs (AMD EPYC), summing to 89 s.", "Our DFT code, r²SCAN single point, 6 runs (spin-polarised): from 11 s (16 atoms, 128 k-points, light settings) to 23 s (16 atoms, 336 k-points) on 16 vCPUs, summing to 1.7 min.", "Our DFT code, r²SCAN relaxation, 2 runs (spin-polarised): 25 s (8 atoms, 300 k-points, 7 steps) and 31 s (16 atoms, 336 k-points, 4 steps) on 16 vCPUs (AMD EPYC).", "Our DFT code, r²SCAN single point, 4 runs (16 atoms, spin-polarised, light settings): from 32 s to 69 s (both of those: 128 k-points) on 16 vCPUs (AMD EPYC), summing to 3.3 min.", "Our DFT code, r²SCAN single point with band energies (16 atoms, 336 k-points, bands at 170 k-points, spin-polarised): 38 s on 16 vCPUs (AMD EPYC).", "Our DFT code, r²SCAN single point with density of states (16 atoms, 72 k-points, 576-point k-mesh for the density of states, spin-polarised): 26 s on 16 vCPUs (AMD EPYC).", "Our DFT code, r²SCAN+SOC single point with density of states (16 atoms, 72 k-points, 576-point k-mesh for the density of states): 90 s on 16 vCPUs (AMD EPYC).", "Together these used 2.4 vCPU-hours."]}}